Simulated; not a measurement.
{"material": "amorphous Al₂O₃", "defect": "Ta in place of Al", "method": "These results are calculated by density functional theory, in the hybrid HSE06 unless a key names another functional. The film is modelled by 6 periodic cells, with no surface, which were chosen from 8 for a low energy and a wide gap. First the learned potential PET-MAD-S 1.6 quenched them from the melt at about 60 K/ps, with springs to keep hot anions from pairing. r²SCAN then aged each by keeping whichever of over 100 local disturbances lowered it, and r²SCAN+rVV10 relaxed it to zero stress. Plain r²SCAN then relaxed its atoms once more. Each site is a random Al atom of a cell. The film only relaxes about the defect, and isn't melted or annealed with it, so an impurity that was there during growth may be bonded otherwise. Our plane-wave PAW DFT code relaxed each charge at fixed volume and spin, first in r²SCAN (500 eV) from distorted starts and from the neighbouring charges' structures, and then in HSE06 (450 eV) from the best of those, at the k-point (¼, ¼, ¼), with Γ too for the band edges. Spin–orbit coupling and zero-point motion are left out. Charged cells have Kumagai and Oba's correction, and vertical levels that of Gake et al., both in our own code, with the film's dielectric constants from perturbation theory in r²SCAN, at Γ in one to three of its cells.", "known_error": "In our tests, mostly on vacancies, H and main-group guests in oxides and nitrides, a site's thermodynamic level in HSE06 moved by 0.05 eV in VASP at the same structures (root mean square), by 0.2 in a cell four times as large, and by 0.2 with 60% more starts, which moved a mean of six sites by 0.1. Most hardly moved, and a few by 1 eV or more. Those starts moved HSE06's vertical levels by 0.4 eV, and formation energies in both HSE06 and r²SCAN by 0.2, apart from two sites in Si₃N₄. Where we compared them, HSE06's gaps of such cells lay from about 1.5 eV under measured ones (SiO₂ and AlN) to about 1 over (Nb₂O₅), so whether a level near an edge is in a real film's gap isn't settled.", "check_against_measurements": "In HSE06, eleven vertical levels in amorphous oxides were 0.9 eV from measured absorption, photoemission and detrapping energies (root mean square), which misses our bar of 0.6, though an absorption also has the attraction that these leave out. The error in a change was 1.2 eV, against 2.1 for predicting none. HSE06's thermodynamic levels in two silicate glasses failed against redox potentials in melts: under 80% of pairs were in order, and changes were worse than predicting none. A melt compensates each charge and these cells don't, and the errors follow the defect's charge, by about 1 eV for each unit.", "definitions": "A level is the Fermi level at which two relaxed charges are equal in energy, whatever barrier lies between them. A vertical level keeps the atoms of its first charge, and has no attraction between electron and hole. Each method's edges are its own highest filled and lowest empty levels of the same cell with nothing added. They can be tail states, and they and the film's own traps can lie on the miscoordinated atoms that a fast quench leaves. U is the level at which a charge gains an electron less that at which it loses one. It is given only at sites where every carrier is on or beside the defect, and the spin on the Ta changes in both steps with no bond between anions made or broken, so its mean needn't be the difference of the mean levels. A carrier counts as spread if under about half of it lies in a sphere of 15 atoms' volume. So small a cell can't hold a shallow, hydrogen-like state. A state with no unpaired electron is spin-restricted. Each method has its own state of each charge, which is the lowest that it found, except that one with a spread carrier has to be 0.7 eV lower to count, and one with a carrier trapped elsewhere 0.5 eV. Charges that weren't tried can be lower, as the film itself can trap further carriers. A bond is any contact within 0.45 Å of the covalent radii's sum that no third atom bridges at over 80°. Formation energies have the Fermi level at the method's own valence edge, and exchange atoms with bcc Ta and fcc Al. They leave out what the glass itself gained, where undoing the defect shows a gain. If the Ta held all the change, its formal valence would be the charge plus 3. An atom's spin or share is that in its Voronoi cell.", "charges_tried": ["+2", "+1", "0", "−1"], "site": "3 of 6", "place_angstrom": [9.54, 3.67, 7.27], "bonds_of_the_Al_that_was_there_in_r2scan": "O at 1.81, O at 1.83, O at 1.83, O at 1.88, O at 2.08 Å", "the_host_cells_atoms_by_number_of_bonds_in_r2scan": {"Al": {"4": 24, "5": 19, "6": 1}, "O": {"2": 4, "3": 59, "4": 3}}, "structure_before_relaxing_made_from_the_r2scan_host": {"lattice_angstrom": [[10.36, -0.039, 0.271], [-0.034, 10.699, -0.003], [0.277, 0.0, 10.578]], "positions_angstrom": {"Al1": [6.64, 3.49, 2.89], "Al2": [4.87, 0.6, 7.61], "Al3": [2.27, 4.06, 1.76], "Al4": [3.29, 3.56, 9.6], "Al5": [0.26, 8.84, 6.88], "Al6": [3.86, 2.22, 3.16], "Al7": [3.17, 7.87, 3.93], "Al8": [5.97, -0.2, 2.23], "Al9": [10.06, 8.43, 10.14], "Al10": [8.07, 2.17, 9.55], "Al11": [4.71, -0.04, 4.65], "Al12": [8.14, 10.13, 8.16], "Al13": [0.46, 6.26, 5.13], "Al14": [3.46, 5.35, 4.43], "Al15": [5.37, 5.02, 0.51], "Al16": [1.55, 4.8, 7.58], "Al17": [7.13, 4.72, 5.48], "Al18": [10.1, 0.79, 10.67], "Al19": [1.89, 7.46, 0.78], "Al20": [8.29, 7.27, 4.02], "Al21": [7.85, 9.95, 4.78], "Al22": [5.95, 6.98, 3.01], "Al23": [2.87, 0.37, 9.79], "Al24": [0.23, 5.87, 2.11], "Al25": [1.54, 1.74, 7.71], "Al26": [4.91, 2.13, 0.48], "Al27": [2.73, 7.64, 8.69], "Al28": [7.89, 6.03, 0.9], "Al29": [6.01, 8.45, 6.64], "Al30": [8.56, 1.35, 2.71], "Al31": [9.77, 3.57, 4.16], "Al32": [2.48, 9.98, 6.29], "Al33": [5.62, 10.11, 9.77], "Al34": [0.95, 1.42, 2.79], "Al35": [4.57, 7.96, 0.97], "Al36": [2.71, 10.08, 2.18], "Al37": [4.51, 5.61, 7.4], "Al38": [10.14, 9.27, 2.44], "Al39": [4.81, 3.06, 5.75], "Al40": [7.15, 7.49, 9.43], "Al41": [9.93, 0.85, 5.75], "Al42": [10.46, 4.06, 10.46], "Al43": [6.22, 3.58, 8.28], "O44": [9.73, 6.1, 3.99], "O45": [8.01, 3.18, 8.09], "O46": [0.76, 10.31, 5.93], "O47": [9.71, 9.16, 8.56], "O48": [5.12, 10.07, 6.33], "O49": [7.03, 6.0, 4.34], "O50": [5.39, 2.39, 2.24], "O51": [5.5, 8.72, 2.36], "O52": [8.98, 8.91, 3.73], "O53": [2.1, 6.56, 4.51], "O54": [1.24, 0.91, 9.28], "O55": [1.8, 3.81, 10.6], "O56": [6.08, 3.57, 4.6], "O57": [1.96, 5.85, 1.54], "O58": [8.75, 4.0, 5.64], "O59": [3.99, 3.88, 0.65], "O60": [2.33, 10.07, 0.54], "O61": [8.89, 0.64, 4.27], "O62": [9.52, 5.29, 1.0], "O63": [4.83, 7.33, 7.3], "O64": [8.72, 0.54, 9.47], "O65": [9.81, 9.76, 0.74], "O66": [3.24, 9.4, 4.8], "O67": [7.5, 0.5, 1.72], "O68": [6.82, 5.84, 10.0], "O69": [4.52, 6.76, 4.11], "O70": [0.61, 4.18, 2.72], "O71": [6.48, 0.24, 8.48], "O72": [6.27, 4.9, 6.99], "O73": [6.35, -0.06, 4.04], "O74": [3.4, 4.04, 3.31], "O75": [10.36, 2.04, 7.15], "O76": [5.26, 6.37, 12.15], "O77": [8.5, 10.51, 6.46], "O78": [2.94, 0.8, 7.09], "O79": [3.82, 1.87, 9.85], "O80": [7.62, 7.09, 2.31], "O81": [2.41, 2.12, 2.14], "O82": [4.13, 1.72, 4.85], "O83": [1.13, 10.33, 2.92], "O84": [2.72, 6.01, 7.96], "O85": [10.08, 7.45, 6.29], "O86": [6.79, 4.61, 1.56], "O87": [3.88, 4.59, 5.97], "O88": [6.04, 8.53, 10.32], "O89": [5.19, 0.34, 0.63], "O90": [4.09, 0.24, 2.92], "O91": [7.08, 8.35, 5.21], "O92": [0.41, 2.14, 4.32], "O93": [2.04, 8.68, 7.39], "O94": [2.98, 8.29, 2.2], "O95": [10.09, 1.34, 1.84], "O96": [8.33, 3.04, 3.17], "O97": [6.45, 2.78, 9.97], "O98": [4.09, 10.17, 8.88], "O99": [7.21, 8.49, 7.98], "O100": [10.36, 4.52, 8.72], "O101": [8.67, 7.4, 10.3], "O102": [3.35, 7.56, -0.3], "O103": [0.7, 4.76, 6.04], "O104": [5.34, 2.32, 7.24], "O105": [2.33, 3.29, 8.04], "O106": [1.25, 7.65, 9.76], "O107": [4.68, 4.48, 8.83], "O108": [9.48, 2.62, 10.47], "O109": [10.73, 7.66, 2.03], "Ta110": [9.54, 3.67, 7.27]}}, "gap_in_hse06_ev": 5.53, "gap_in_r2scan_ev": 4.41, "levels": [{"charges": "+2/+1", "above_valence_edge_in_hse06_ev": 3.13, "below_conduction_edge_in_hse06_ev": 2.4, "above_valence_edge_in_r2scan_ev": 2.39}, {"charges": "+1/0", "above_valence_edge_in_hse06_ev": 3.84, "below_conduction_edge_in_hse06_ev": 1.69, "above_valence_edge_in_r2scan_ev": 2.94}, {"charges": "0/−1", "above_valence_edge_in_hse06_ev": 4.47, "below_conduction_edge_in_hse06_ev": 1.05, "above_valence_edge_in_r2scan_ev": 3.61}], "vertical_levels": [{"from_charge": "+2", "to_charge": "+1", "above_valence_edge_in_hse06_ev": 4.95, "below_conduction_edge_in_hse06_ev": 0.57}, {"from_charge": "+1", "to_charge": "+2", "above_valence_edge_in_hse06_ev": 1.6, "below_conduction_edge_in_hse06_ev": 3.93}, {"from_charge": "+1", "to_charge": "0", "above_valence_edge_in_hse06_ev": 5.7, "below_conduction_edge_in_hse06_ev": -0.18, "notes_on_hse06": ["Here it lies within the conduction band."]}, {"from_charge": "0", "to_charge": "+1", "above_valence_edge_in_hse06_ev": 1.34, "below_conduction_edge_in_hse06_ev": 4.19}, {"from_charge": "0", "to_charge": "−1", "above_valence_edge_in_hse06_ev": 5.7, "below_conduction_edge_in_hse06_ev": -0.18, "notes_on_hse06": ["Here it lies within the conduction band."]}, {"from_charge": "−1", "to_charge": "0", "above_valence_edge_in_hse06_ev": 3.16, "below_conduction_edge_in_hse06_ev": 2.36}], "u_by_charge_in_hse06_ev": {"+1": 0.71, "0": 0.63}, "states_in_hse06": [{"charge": "+2", "unpaired_electrons": 0, "lowest_of_the_charges_tried_at_fermi_levels": "below 3.13 eV", "formation_energy_in_r2scan_ev": -1.39, "correction_included_in_hse06_ev": 1.36, "bonds_of_the_added_Ta": "O at 1.78, O at 1.89, O at 1.95, O at 1.95, O at 2.15 Å", "other_minima": [{"uncorrected_energy_over_this_in_hse06_ev": 0.19, "unpaired_electrons": 0}], "unpaired_electrons_tried_in_either_method": [0], "starts": {"HSE06": 2, "r²SCAN": 9}, "largest_force_ev_per_angstrom": 0.03, "relaxed_positions_of_atoms_that_moved_over_0.15_angstrom": {"Al10": [7.84, 1.76, 10.37], "Al41": [9.94, 0.73, 5.61], "O61": [8.92, 0.54, 4.1], "O67": [7.4, 0.93, 1.47], "O73": [6.41, 0.0, 3.91]}}, {"charge": "+1", "unpaired_electrons": 1, "carriers": "on or beside the defect", "lowest_of_the_charges_tried_at_fermi_levels": "above 3.13 eV and below 3.84 eV", "formation_energy_in_r2scan_ev": 1.0, "correction_included_in_hse06_ev": 0.47, "bonds_of_the_added_Ta": "O at 1.93, O at 1.96, O at 2.00, O at 2.02, O at 2.10 Å", "atoms_with_most_spin": [{"atom": "Ta110", "spin": 0.7}], "other_minima": [{"uncorrected_energy_over_this_in_hse06_ev": 0.2, "unpaired_electrons": 1}], "unpaired_electrons_tried_in_either_method": [1], "starts": {"HSE06": 2, "r²SCAN": 12}, "largest_force_ev_per_angstrom": 0.018, "relaxed_positions_of_atoms_that_moved_over_0.15_angstrom": {"Al10": [7.99, 2.07, 9.66], "O45": [7.93, 3.05, 8.16], "O100": [10.4, 4.71, 8.83]}}, {"charge": "0", "unpaired_electrons": 0, "carriers": "on or beside the defect", "lowest_of_the_charges_tried_at_fermi_levels": "above 3.84 eV and below 4.47 eV", "formation_energy_in_r2scan_ev": 3.94, "bonds_of_the_added_Ta": "O at 1.82, O at 1.95, O at 2.08, O at 2.10, O at 2.12, Al at 2.88 Å", "other_minima": [{"uncorrected_energy_over_this_in_hse06_ev": 0.39, "unpaired_electrons": 2}], "unpaired_electrons_tried_in_either_method": [0, 2], "starts": {"HSE06": 2, "r²SCAN": 19}, "largest_force_ev_per_angstrom": 0.039, "relaxed_positions_of_atoms_that_moved_over_0.15_angstrom": {"Al17": [6.93, 5.01, 5.53], "Al31": [9.85, 3.38, 4.27], "Al43": [6.07, 3.53, 8.32], "O45": [7.87, 3.05, 7.99], "O49": [6.9, 6.12, 4.25], "O58": [8.41, 5.25, 6.42], "O63": [4.94, 7.26, 7.21], "O72": [5.98, 4.72, 6.96], "O87": [3.72, 4.6, 5.97], "O92": [0.6, 1.99, 4.29], "Ta110": [9.39, 3.85, 7.07]}}, {"charge": "−1", "unpaired_electrons": 1, "carriers": "on or beside the defect", "lowest_of_the_charges_tried_at_fermi_levels": "above 4.47 eV", "formation_energy_in_r2scan_ev": 7.56, "correction_included_in_hse06_ev": 0.01, "bonds_of_the_added_Ta": "O at 1.83, O at 2.05, O at 2.12, O at 2.15, O at 2.21, Al at 2.82 Å", "atoms_with_most_spin": [{"atom": "Ta110", "spin": 0.66}], "other_minima": [{"uncorrected_energy_over_this_in_hse06_ev": 0.93, "unpaired_electrons": 3, "carriers": "some trapped elsewhere in the film"}], "unpaired_electrons_tried_in_either_method": [1, 3], "starts": {"HSE06": 2, "r²SCAN": 16}, "largest_force_ev_per_angstrom": 0.037, "relaxed_positions_of_atoms_that_moved_over_0.15_angstrom": {"Al17": [7.11, 4.88, 5.51], "Al39": [4.92, 3.18, 5.81], "O58": [8.45, 5.46, 6.54], "O63": [4.97, 7.23, 7.23], "O72": [6.0, 4.64, 6.88], "O85": [10.18, 7.64, 6.17], "O92": [0.55, 2.03, 4.27], "O103": [0.82, 4.93, 6.06], "Ta110": [9.38, 3.95, 6.97]}}]}